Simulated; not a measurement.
{"material": "amorphous Si₀.₉Hf₀.₁O₂ on InGaP₂", "family": "amorphous insulators on silicon, germanium and other cubic channels", "design": {"channel": "InGaP2", "host": "Si", "guest": "Hf", "share": 0.1, "nitrogen": 0}, "what": "one cell of amorphous Si₀.₉Hf₀.₁O₂", "formula": "Hf4O76Si34", "method": "Quenched from the melt with the learned potential PET-MAD, which also gave the vibrations, and relaxed with its cell in r²SCAN (our DFT code). The gap with vibrations is from one snapshot, so its difference from the gap at rest is noisy. A gap is at Γ. It passes over one filled level for every 20 anions, and up to as many empty ones that are spread over fewer than ten atoms. The optical permittivity is from r²SCAN in VASP.", "check_against_measurements": {"summary": "This method failed its check, against internal photoemission from one group on 12 channels and photoemission from seven groups on silicon. Between channels, a change in the insulator's conduction edge over the channel's valence edge was 0.68 eV off (root mean square), where 0.5 was allowed and predicting no change gives 0.70. A change of insulator was 0.69 eV off for electrons, against 0.64, and 0.87 for holes, against 0.92. Without silica, both were about twice as far off as predicting no change. Against internal photoemission, the conduction edges of insulators other than silica lay 0.5 eV too low on silicon, on average, and 0.5 eV too high on germanium. Barriers for holes were 0.7 eV too high on average, and Al₂O₃'s and HfO₂'s on silicon 0.9 to 2.3 eV too high. Nine of the alloy channels weren't compared, SiGe among them. The channel's gap, which the barrier for electrons subtracts, is unchecked, as are the density, the permittivity and the bonds.", "properties": {}}, "caveats": ["By our own rule, a cell is partly crystallised if its cations' strongest Bragg peak is over half a perfect crystal's. Glassy ones have 0.15 to 0.4 of it, and some lie between.", "The hybrid's gaps of these glasses can miss those of real films by about 2 eV either way. Silica's is 9.9 eV against a measured 8.9 (Afanas'ev and Stesmans, 2000)."], "quench_ps": 13.8, "partly_crystallised": false, "density_g_cm3": 2.808, "optical_permittivity_zz": 2.258, "gap_ev": {"r2scan": 5.839, "hse06": 6.954, "dielectric_dependent_pbe0": 9.696, "dielectric_dependent_pbe0_with_vibrations": 9.362}, "cations": {"Hf": {"anions_around": 4.75, "median_bond_angstrom": 1.959}, "Si": {"anions_around": 4.0, "median_bond_angstrom": 1.623}}, "largest_force_left_ev_angstrom": 0.022, "structure_from_learned_potential": {"lattice_angstrom": [[11.974, 0.0, 0.0], [0.0, 11.974, 0.0], [0.0, 0.0, 11.974]], "sites_fractional": [["O", 0.7672, 0.8287, 0.2223], ["Hf", 0.0031, 0.0476, 0.0357], ["O", 0.386, 0.9831, 0.0887], ["O", 0.1368, 0.1952, 0.6027], ["Si", 0.5218, 0.0848, 0.8663], ["O", 0.579, 0.8724, 0.1299], ["O", 0.568, 0.6662, 0.5787], ["O", 0.5954, 0.685, 0.2349], ["Si", 0.2722, 0.7335, 0.2107], ["O", 0.9623, 0.3839, 0.2018], ["O", 0.9874, 0.8734, 0.2558], ["Si", 0.4027, 0.3872, 0.2171], ["O", 0.3059, 0.3309, 0.5512], ["Si", 0.2683, 0.8608, 0.6092], ["O", 0.0457, 0.9993, 0.6582], ["O", 0.3847, 0.7967, 0.5816], ["Si", 0.9697, 0.7951, 0.9042], ["Si", 0.2816, 0.4071, 0.012], ["O", 0.1702, 0.1044, 0.7994], ["Si", 0.4888, 0.5275, 0.9531], ["O", 0.9655, 0.1833, 0.7396], ["O", 0.101, 0.4829, 0.3352], ["O", 0.2799, 0.1587, 0.4249], ["O", 0.547, 0.1939, 0.9438], ["O", 0.2242, 0.6378, 0.5319], ["Si", 0.0212, 0.371, 0.3255], ["O", 0.7235, 0.538, 0.8951], ["O", 0.793, 0.2962, 0.8277], ["Si", 0.8882, 0.7258, 0.5263], ["O", 0.3904, 0.087, 0.8329], ["O", 0.5436, 0.5633, 0.0683], ["Si", 0.8637, 0.8465, 0.312], ["O", 0.1104, 0.5439, 0.7743], ["O", 0.7729, 0.7203, 0.5963], ["O", 0.3749, 0.3229, 0.3296], ["O", 0.1034, 0.2614, 0.3293], ["O", 0.4917, 0.2388, 0.4888], ["Si", 0.6939, 0.6105, 0.5802], ["Si", 0.1756, 0.1427, 0.3392], ["O", 0.7724, 0.4687, 0.2714], ["O", 0.1979, 0.3458, 0.7512], ["Si", 0.2105, 0.7908, 0.8323], ["Si", 0.9421, 0.9136, 0.6685], ["O", 0.1709, 0.6448, 0.1873], ["Hf", 0.6737, 0.0175, 0.6288], ["Si", 0.078, 0.1223, 0.6996], ["O", 0.1855, 0.7954, 0.6983], ["O", 0.3015, 0.731, 0.3429], ["O", 0.9443, 0.1764, 0.9521], ["O", 0.715, 0.7088, 0.0471], ["O", 0.5987, 0.0792, 0.7586], ["Si", 0.4809, 0.2964, 0.9944], ["O", 0.9917, 0.3712, 0.843], ["O", 0.5084, 0.6132, 0.8533], ["Si", 0.4892, 0.9096, 0.0375], ["Si", 0.9203, 0.2562, 0.8452], ["O", 0.539, 0.4022, 0.9183], ["O", 0.9527, 0.6017, 0.2297], ["O", 0.9591, 0.8339, 0.562], ["Si", 0.3656, 0.2619, 0.4502], ["Si", 0.4461, 0.7339, 0.8526], ["O", 0.2597, 0.9132, 0.8658], ["Si", 0.5152, 0.7863, 0.6167], ["Si", 0.9787, 0.0049, 0.3009], ["O", 0.0884, 0.6996, 0.3771], ["O", 0.3143, 0.7053, 0.8405], ["O", 0.2861, 0.4032, 0.1473], ["O", 0.2007, 0.856, 0.4927], ["O", 0.9119, 0.3845, 0.4122], ["O", 0.2953, 0.983, 0.6616], ["O", 0.3485, 0.2964, 0.9664], ["O", 0.0798, 0.0528, 0.3766], ["Si", 0.6663, 0.772, 0.1562], ["Si", 0.4937, 0.613, 0.1839], ["O", 0.7422, 0.547, 0.4689], ["O", 0.9481, 0.9019, 0.985], ["O", 0.958, 0.6153, 0.5557], ["O", 0.8949, 0.6866, 0.9316], ["O", 0.6886, 0.3417, 0.4429], ["Si", 0.0778, 0.6057, 0.2795], ["O", 0.5543, 0.9835, 0.9469], ["Si", 0.618, 0.2683, 0.5351], ["Hf", 0.681, 0.4099, 0.7894], ["O", 0.3565, 0.5117, 0.9706], ["Si", 0.7903, 0.614, 0.9819], ["O", 0.857, 0.7438, 0.3965], ["Si", 0.8792, 0.4924, 0.1904], ["O", 0.4549, 0.798, 0.9698], ["O", 0.1641, 0.0231, 0.0437], ["O", 0.4559, 0.5057, 0.2561], ["O", 0.1036, 0.4112, 0.5672], ["Si", 0.1153, 0.4219, 0.8311], ["O", 0.2382, 0.0851, 0.2308], ["O", 0.9458, 0.8363, 0.7784], ["Si", 0.2796, 0.0245, 0.7913], ["O", 0.2363, 0.8592, 0.1754], ["O", 0.8252, 0.978, 0.6667], ["O", 0.839, 0.5202, 0.0676], ["O", 0.4893, 0.3246, 0.1276], ["Si", 0.2571, 0.9882, 0.1354], ["O", 0.6791, 0.1478, 0.5363], ["O", 0.8611, 0.9749, 0.3676], ["Hf", 0.1005, 0.5666, 0.6109], ["O", 0.161, 0.4185, 0.9588], ["O", 0.9651, 0.0818, 0.1905], ["Si", 0.7802, 0.4333, 0.4034], ["O", 0.5072, 0.8009, 0.7535], ["O", 0.7092, 0.5236, 0.679], ["O", 0.3863, 0.6904, 0.1536], ["Si", 0.1883, 0.3195, 0.617], ["O", 0.5862, 0.8908, 0.5715], ["O", 0.103, 0.7612, 0.9064], ["Si", 0.2059, 0.7319, 0.4374], ["O", 0.6128, 0.3238, 0.6582]]}, "structure_after_r2scan": {"lattice_angstrom": [[11.783, 0.188, 0.242], [0.188, 11.827, -0.238], [0.242, -0.238, 12.254]], "sites_fractional": [["O", 0.7562, 0.8375, 0.2348], ["Hf", 0.9951, 0.0545, 0.0345], ["O", 0.3827, 0.9745, 0.0716], ["O", 0.1443, 0.1873, 0.6121], ["Si", 0.521, 0.0771, 0.8694], ["O", 0.5776, 0.8737, 0.1223], ["O", 0.5719, 0.6584, 0.5755], ["O", 0.5901, 0.6909, 0.2361], ["Si", 0.2674, 0.7401, 0.2108], ["O", 0.9737, 0.3844, 0.1953], ["O", 0.9821, 0.8723, 0.2509], ["Si", 0.3915, 0.3938, 0.2185], ["O", 0.3053, 0.328, 0.5527], ["Si", 0.2676, 0.8559, 0.6126], ["O", 0.0479, 0.9943, 0.6708], ["O", 0.387, 0.7894, 0.581], ["Si", 0.968, 0.7945, 0.9026], ["Si", 0.2765, 0.4159, 0.0175], ["O", 0.1665, 0.1036, 0.8087], ["Si", 0.4936, 0.5226, 0.9599], ["O", 0.966, 0.1894, 0.7454], ["O", 0.1029, 0.4876, 0.331], ["O", 0.2848, 0.1591, 0.4151], ["O", 0.5419, 0.1793, 0.958], ["O", 0.219, 0.6335, 0.5213], ["Si", 0.0281, 0.3735, 0.3162], ["O", 0.7285, 0.5381, 0.8986], ["O", 0.7876, 0.3037, 0.8277], ["Si", 0.8905, 0.729, 0.5228], ["O", 0.3885, 0.0827, 0.8387], ["O", 0.5511, 0.5647, 0.0685], ["Si", 0.8585, 0.8532, 0.3154], ["O", 0.1029, 0.5492, 0.7731], ["O", 0.7743, 0.7227, 0.5966], ["O", 0.3677, 0.3339, 0.3311], ["O", 0.112, 0.2632, 0.3211], ["O", 0.4957, 0.2457, 0.477], ["Si", 0.7023, 0.6083, 0.5809], ["Si", 0.1827, 0.1426, 0.3305], ["O", 0.7749, 0.4639, 0.2693], ["O", 0.1967, 0.3477, 0.7538], ["Si", 0.2132, 0.7837, 0.8304], ["Si", 0.9428, 0.9101, 0.676], ["O", 0.1695, 0.6483, 0.1878], ["Hf", 0.6738, 0.0186, 0.6305], ["Si", 0.0804, 0.1202, 0.7079], ["O", 0.1879, 0.7868, 0.7004], ["O", 0.2959, 0.7385, 0.3393], ["O", 0.9354, 0.1848, 0.9552], ["O", 0.7243, 0.7082, 0.0579], ["O", 0.5982, 0.0854, 0.7609], ["Si", 0.4777, 0.2927, 0.9998], ["O", 0.9891, 0.3785, 0.8552], ["O", 0.5131, 0.5913, 0.8501], ["Si", 0.4927, 0.8982, 0.0261], ["Si", 0.9165, 0.2644, 0.8515], ["O", 0.5424, 0.3925, 0.9253], ["O", 0.9494, 0.6037, 0.2318], ["O", 0.9626, 0.8335, 0.5653], ["Si", 0.3663, 0.2656, 0.4441], ["Si", 0.4508, 0.7172, 0.8476], ["O", 0.2628, 0.9065, 0.8644], ["Si", 0.517, 0.781, 0.6173], ["Si", 0.9774, 0.0075, 0.2958], ["O", 0.0826, 0.7078, 0.3767], ["O", 0.3173, 0.6928, 0.8367], ["O", 0.2746, 0.4088, 0.1504], ["O", 0.1983, 0.8557, 0.5022], ["O", 0.9171, 0.3806, 0.4029], ["O", 0.295, 0.9784, 0.6682], ["O", 0.3451, 0.3003, 0.9698], ["O", 0.0849, 0.0524, 0.3619], ["Si", 0.6648, 0.7762, 0.1619], ["Si", 0.4919, 0.6179, 0.1822], ["O", 0.7492, 0.544, 0.468], ["O", 0.9422, 0.9082, 0.9801], ["O", 0.9615, 0.614, 0.5447], ["O", 0.8994, 0.6836, 0.9319], ["O", 0.6953, 0.3365, 0.4391], ["Si", 0.0751, 0.6106, 0.2795], ["O", 0.5572, 0.966, 0.9319], ["Si", 0.6191, 0.2708, 0.5308], ["Hf", 0.6782, 0.419, 0.7852], ["O", 0.3595, 0.5176, 0.9865], ["Si", 0.7973, 0.6102, 0.9852], ["O", 0.8536, 0.7544, 0.4004], ["Si", 0.8827, 0.4914, 0.1877], ["O", 0.4639, 0.7798, 0.9644], ["O", 0.1581, 0.0246, 0.0429], ["O", 0.4457, 0.5144, 0.2511], ["O", 0.0999, 0.4074, 0.5752], ["Si", 0.1122, 0.4309, 0.8346], ["O", 0.2482, 0.0906, 0.2193], ["O", 0.9454, 0.8282, 0.7783], ["Si", 0.279, 0.0204, 0.797], ["O", 0.2288, 0.8652, 0.1754], ["O", 0.8237, 0.9786, 0.677], ["O", 0.8469, 0.5163, 0.067], ["O", 0.482, 0.325, 0.1298], ["Si", 0.2547, 0.9881, 0.1263], ["O", 0.6771, 0.1452, 0.5374], ["O", 0.8604, 0.9846, 0.3706], ["Hf", 0.0988, 0.5676, 0.6118], ["O", 0.1611, 0.4369, 0.9575], ["O", 0.9579, 0.0829, 0.19], ["Si", 0.7838, 0.4285, 0.3973], ["O", 0.5085, 0.7856, 0.7515], ["O", 0.7239, 0.5275, 0.6793], ["O", 0.3863, 0.6995, 0.1507], ["Si", 0.1875, 0.3159, 0.623], ["O", 0.5858, 0.8892, 0.5805], ["O", 0.1037, 0.7606, 0.9059], ["Si", 0.2006, 0.7332, 0.4368], ["O", 0.6118, 0.3339, 0.6514]]}, "run_times": ["r²SCAN and HSE06 on the channel's crystal in our DFT code (8 atoms): 85 s on 16 vCPUs (Intel Xeon).", "melt, quench and vibrations of the glass with PET-MAD, 6 runs (114 atoms): 2,569 to 2,647 s each on 4 vCPUs (AMD EPYC).", "r²SCAN relaxation of the glass in our DFT code, 6 runs (114 atoms): 123 to 323 s each on 16 vCPUs (AMD EPYC, Intel Xeon).", "levels of the glass in our DFT code, once with HSE06 and twice with dielectric-dependent PBE0, 6 runs (114 atoms): 223 to 369 s each on 16 vCPUs (AMD EPYC, Intel Xeon).", "melt and quench of the insulator on the channel with PET-MAD, 10 runs (244 atoms): 662 to 1,452 s each on 16 vCPUs (AMD EPYC, Intel Xeon).", "r²SCAN relaxation of the stack in our DFT code, 10 runs (244 atoms): 157 to 298 s each on 16 vCPUs (AMD EPYC)."]}